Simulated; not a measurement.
{"formula": "NiP4O11", "space_group": "P2_1/c", "property": "refractive index and optical absorption", "method": {"name": "r²SCAN+U by independent particles, moved to HSE06's gap, without excitons, local fields, phonons or spin–orbit coupling", "program": "dft", "known_error": "We have no test on magnets, and in our tests on 54 other crystals with direct gaps over 1.2 eV, it missed the refractive index measured below the gap by 3% on average."}, "notes": ["In a magnet one shift for all transitions is crude, and those within an ion's own shell, which colour many such crystals, are missing.", "The onsets share the error of HSE06's gap. In our tests on 44 magnetic insulators of 3d metals, HSE06 missed the measured gap, mostly an edge of absorption, by 0.7 eV on average, and was usually too wide.", "The remaining notes are on the crystal's structure and ground state.", "In our tests on oxides of divalent Mn or Ni, the gap in r²SCAN with a U was mostly too narrow, by up to 1.8 eV.", "r²SCAN+U can choose the wrong magnetic order, or give one to a crystal that really has none."], "caution": "The crystal's structure or ground state is in some doubt; see the notes after the results.", "values": {"refractive_index_at_long_wavelengths": 1.58, "electronic_permittivity": 2.5, "refractive_index_at_589_nm": 1.59, "refractive_index_at_589_nm_by_polarisation": {"at 57° from c": 1.59, "along b": 1.59, "at 23° from a": 1.6}, "birefringence_at_long_wavelengths": 0.013, "birefringence_at_589_nm": 0.013, "abbe_number": 75, "onset_of_direct_absorption_at_1_per_μm_eV": 6.55, "onset_above_band_gap_eV": 0.4, "onset_of_direct_absorption_at_10_per_μm_eV": 8.51, "direct_absorption_at_589_nm_per_μm": 0, "efficiency_of_an_ideal_solar_cell_0.5_μm_thick_by_direct_absorption_percent": 0.0}, "structure": {"cell": {"a": 9.407, "b": 8.044, "c": 13.187, "beta": 123.54}, "sites": [["Ni", "4e", 0.2473, 0.0147, 0.2806], ["P", "4e", 0.1367, 0.1131, 0.8251], ["P", "4e", 0.3153, 0.6123, 0.2552], ["P", "4e", 0.3307, 0.6256, 0.0428], ["P", "4e", 0.3307, 0.5003, 0.5729], ["O", "4e", 0.0113, 0.5799, 0.6675], ["O", "4e", 0.1504, 0.242, 0.264], ["O", "4e", 0.1702, 0.5533, 0.2693], ["O", "4e", 0.2274, 0.5412, 0.9244], ["O", "4e", 0.2465, 0.071, 0.1281], ["O", "4e", 0.2515, 0.568, 0.1209], ["O", "4e", 0.2751, 0.6793, 0.5205], ["O", "4e", 0.3075, 0.1045, 0.9643], ["O", "4e", 0.3655, 0.7135, 0.7897], ["O", "4e", 0.4675, 0.0134, 0.8374], ["O", "4e", 0.4822, 0.118, 0.3797]], "relaxed_in": "r²SCAN+U (U = 2.4 eV on Ni)", "starting_structure": "a measured one from the Crystallography Open Database"}, "ground_state": {"method": "r²SCAN+U", "program": "dft", "energy_above_hull_meV_per_atom": 0, "magnetic_order": "ferromagnetic", "kind_of_order_is_decided_in_this_method": false}, "notes_on_the_results": {"notes": ["Every transition is moved up by 1.10 eV, which makes the least direct gap 6.17 eV, as in HSE06. That is also its band gap, to within 0.02 eV.", "The transition across r²SCAN+U's least direct gap, at Γ, is forbidden or nearly so: its Kane energy 2|p|²/m is under 0.01 eV. The first transition at that point whose mean Kane energy is 1 eV or more lies 1.70 eV higher.", "Direct absorption that is under 1 per μm, but can still matter in a thick piece, begins at the least direct gap of 6.17 eV.", "Some polarisation reaches 1 per μm at 6.42 eV, and each has done so by 6.91 eV. But they don't all reach it at once until 7.22 eV.", "Up to 13 eV, the mean ε₂, smoothed, has a peak of 2.9 at 11.0 eV.", "The remaining notes are on the crystal's structure and ground state.", "The magnetic order is undecided, since the lowest states are too close to rank with confidence."]}, "run_times": {"this_property": ["HSE06 single point with band energies (64 atoms, 8 k-points, bands at 5 k-points, spin-polarised): 2.7 min on 32 vCPUs (AMD EPYC).", "r²SCAN+U single point with independent-particle optics, 2 runs (64 atoms, 48 k-points, spin-polarised): 3.8 min (1 k-point for the optics, 136 empty bands) and 49 min (202 empty bands) on 16 vCPUs (AMD EPYC).", "Together these used 16 vCPU-hours."]}}